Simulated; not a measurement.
{"formula": "Zr2TiNi2Pd2As4", "space_group": "Pm", "property": "plasma frequency and Fermi velocity", "method": {"name": "r²SCAN", "program": "The DFT code and BoltzTraP2 26.3.1", "known_error": "In our tests on 28 metals, its plasma frequencies missed the measured ones by 13% in the median and were mostly too high, most of all in the magnets Fe and FeSn, at 1.7 and 2.6 times the measured."}, "notes": ["BoltzTraP2 interpolated the bands from 2263 irreducible k-points. The sums over the Fermi surface are at 300 K, without spin–orbit coupling. The plasma frequency is Drude's, unscreened. All electrons are taken to have one mean free path λ, which isn't calculated. Correlations that make electrons heavier are left out."], "caution": "Some of these results are doubtful; see the notes after them.", "structure": {"cell": {"a": 6.43, "b": 3.811, "c": 7.493, "beta": 91.35}, "sites": [["Zr", "1a", 0, 0, 0], ["Zr", "1b", 0.0712, 0.5, 0.3808], ["Ti", "1a", 0.5036, 0, 0.8836], ["Ni", "1b", 0.167, 0.5, 0.7505], ["Ni", "1b", 0.6821, 0.5, 0.1297], ["Pd", "1a", 0.3864, 0, 0.2683], ["Pd", "1a", 0.8968, 0, 0.6274], ["As", "1a", 0.3036, 0, 0.5942], ["As", "1a", 0.7739, 0, 0.3044], ["As", "1b", 0.3014, 0.5, 0.0524], ["As", "1b", 0.7646, 0.5, 0.8171]], "relaxed_in": "r²SCAN", "starting_structure": "a calculated one from the Open Quantum Materials Database"}, "values": {"plasma_frequency_eV": 0.88, "rms_fermi_velocity_1e5_m_per_s": 2.17, "resistivity_times_mean_free_path_1e-16_ohm_m2": 149, "lowest_plasma_frequency_eV": 0.69, "highest_plasma_frequency_eV": 1.03, "resistivity_times_mean_free_path_along_best_axis_1e-16_ohm_m2": 109, "resistivity_times_mean_free_path_along_worst_axis_1e-16_ohm_m2": 230}, "ground_state": {"method": "r²SCAN", "program": "dft", "energy_above_hull_meV_per_atom": 26, "magnetic_order": "none"}, "notes_on_the_results": {"notes": ["The plasma frequency is 1.03 eV along b, 0.88 at 22° from the normal to the bc plane and 0.69 at 18° from [10−1], with a root mean square of 0.88. On their own k-mesh, these sums have 0.11 states per eV and atom at the Fermi level.", "The resistivity times λ is 109 × 10⁻¹⁶ Ω m² along b, 150 at 18° from the normal to the bc plane and 230 at 18° from c, with a harmonic mean of 149.", "In this method it has few carriers, whose number rests on a slight overlap of the bands, so these figures are only rough."]}, "run_times": {"this_property": ["r²SCAN single point with band energies, 8 runs (11 atoms, 240 k-points): from 34 s (bands at 310 k-points) to 82 s (bands at 819 k-points) on 16 vCPUs (Intel Xeon), summing to 7.5 min.", "BoltzTraP2, band interpolation and Boltzmann transport, 4 runs (11 atoms, 4 bands): from 2 s (110 irreducible k-points) to 20 s (2,263 irreducible k-points) on 4 vCPUs (Intel Xeon), summing to 29 s.", "Together these used 2.0 vCPU-hours."]}}